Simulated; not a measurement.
{"formula": "Sr3PtGa3Ge2", "space_group": "P-62m", "property": "electric field gradients and quadrupole couplings", "method": {"name": "r²SCAN", "program": "dft", "known_error": "These runs use's own PAW data, which differ from the ground state's."}, "notes": ["The gradients are for atoms at rest. Vzz is the tensor's principal value of largest size. A coupling is the size of eQVzz/h, for the isotope's tabulated quadrupole moment Q (Stone, IAEA, INDC(NDS)-0833, 2021).", "Spin–orbit coupling is left out, which can move the gradients at and beside Pt. In our tests it moved some heavy elements' by next to nothing, and Bi's in Bi₂Se₃ by over half.", "We haven't compared a gradient at Pt with measurement, so the known error doesn't cover it."], "caution": "Some of these results are doubtful; see the notes after them.", "structure": {"cell": {"a": 7.254, "c": 4.503}, "sites": [["Sr", "3f", 0.4219, 0, 0], ["Pt", "1a", 0, 0, 0], ["Ga", "3g", 0.7754, 0, 0.5], ["Ge", "2d", "1/3", "2/3", 0.5]], "relaxed_in": "r²SCAN", "starting_structure": "a calculated one from the Alexandria database"}, "values": {"sites": {"Sr": {"Vzz_1e21_V_per_m2": 2.34, "asymmetry": 0.83, "isotope": "87Sr", "quadrupole_coupling_size_MHz": 17.3, "highest_NQR_line_MHz": 2.71}, "Pt": {"Vzz_1e21_V_per_m2": -6.84, "asymmetry": 0.0, "Vzz_axis": "along c"}, "Ga": {"Vzz_1e21_V_per_m2": -6.1, "asymmetry": 0.35, "isotope": "69Ga", "quadrupole_coupling_size_MHz": 25.2, "highest_NQR_line_MHz": 12.9}, "Ge": {"Vzz_1e21_V_per_m2": -20.8, "asymmetry": 0.0, "isotope": "73Ge", "quadrupole_coupling_size_MHz": 98.6, "highest_NQR_line_MHz": 16.4}}}, "ground_state": {"method": "r²SCAN", "program": "dft", "energy_above_hull_meV_per_atom": 127, "magnetic_order": "none"}, "notes_on_the_results": {"notes": ["By Löwdin's projections in the DFT code, Pt's d orbitals hold 8.97 electrons, and dxy + dx²−y² − (dxz + dyz)/2 − dz² is +0.17, with z along the axis of Vzz. These counts move charge from anions to cations, so they compare only between sites with like neighbours, and to about 0.03 electron. A positive imbalance makes Vzz more positive, but uneven p orbitals, which aren't counted, often outweigh it.", "The gradient at Pt is what is left of large parts that cancel.", "At Sr, Ga and Ge, a coarser mesh of k-points may change the gradient by up to a quarter, or by 0.04 × 10²¹ V/m² where it is small.", "Where the asymmetry is near 1, Vzz's sign and axis say little."]}, "run_times": {"this_property": ["r²SCAN single point with electric field gradients (9 atoms, 2,592 k-points): 46 s on 4 vCPUs (Intel Xeon).", "r²SCAN single point with electric field gradients on a coarser k-mesh as a check (9 atoms, 1,134 k-points): 72 s on 4 vCPUs (Intel Xeon).", "r²SCAN single point (9 atoms, 539 k-points): 53 s on 4 vCPUs (Intel Xeon).", "Together these used 11 vCPU-minutes."]}}